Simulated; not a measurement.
{"formula": "Y6N3SeS2", "space_group": "C2/m", "property": "electric field gradients and quadrupole couplings", "method": {"name": "r²SCAN", "program": "dft", "known_error": "In our tests on 74 crystals, 83 quadrupole couplings of various elements lay typically 10% from the measured ones, and within 25% four times in five, though small ones can be far off."}, "notes": ["The gradients are for atoms at rest. Vzz is the tensor's principal value of largest size. A coupling is the size of eQVzz/h, for the isotope's tabulated quadrupole moment Q (Stone, IAEA, INDC(NDS)-0833, 2021). A site's number counts its element's sites in the structure's order."], "caution": "Some of these results are doubtful; see the notes after them.", "structure": {"cell": {"a": 16.427, "b": 3.641, "c": 7.584, "beta": 106.55}, "sites": [["Y", "4i", 0.1584, 0, 0.1055], ["Y", "4i", 0.1781, 0, 0.5612], ["Y", "4i", 0.49, 0, 0.7794], ["N", "2a", 0, 0, 0], ["N", "4i", 0.3329, 0, 0.6683], ["Se", "2c", 0, 0, 0.5], ["S", "4i", 0.3334, 0, 0.1672]], "relaxed_in": "r²SCAN", "starting_structure": "a calculated one from the Alexandria database"}, "values": {"sites": {"Y1": {"Vzz_1e21_V_per_m2": 0.54, "asymmetry": 0.71}, "Y2": {"Vzz_1e21_V_per_m2": -1.53, "asymmetry": 0.31}, "Y3": {"Vzz_1e21_V_per_m2": 1.37, "asymmetry": 0.72}, "N1": {"Vzz_1e21_V_per_m2": 0.51, "asymmetry": 0.07, "Vzz_axis": "towards a neighbouring Y", "isotope": "14N", "quadrupole_coupling_size_MHz": 0.252, "highest_NQR_line_MHz": 0.194}, "N2": {"Vzz_1e21_V_per_m2": -0.28, "asymmetry": 0.13, "Vzz_axis": "towards a neighbouring Y", "isotope": "14N", "quadrupole_coupling_size_MHz": 0.137, "highest_NQR_line_MHz": 0.107}, "Se": {"Vzz_1e21_V_per_m2": 4.78, "asymmetry": 0.08}, "S": {"Vzz_1e21_V_per_m2": 2.41, "asymmetry": 0.04, "isotope": "33S", "quadrupole_coupling_size_MHz": 4.04, "highest_NQR_line_MHz": 2.02}}}, "ground_state": {"method": "r²SCAN", "program": "dft", "energy_above_hull_meV_per_atom": 31, "magnetic_order": "none"}, "notes_on_the_results": {"notes": ["At N1, a coarser mesh of k-points changes the gradient by 7%.", "At N2, a coarser mesh of k-points changes the gradient by 13%.", "By Löwdin's projections, N1's p orbital along the axis of Vzz holds 1.41 electrons, and the two across it 1.42 each on average; N2's p orbital along the axis of Vzz holds 1.42 electrons, and the two across it 1.41 each on average. These counts move charge from anions to cations, so they compare only between sites with like neighbours, and to about 0.03 electron. In our tests an imbalance of under 0.2 electron followed the gradient poorly.", "At Y1, Y2, Y3, Se and S, a coarser mesh of k-points may change the gradient by up to a quarter, or by 0.04 × 10²¹ V/m² where it is small."]}, "run_times": {"this_property": ["r²SCAN single point with electric field gradients, 2 runs (12 atoms): 10 s (441 k-points) and 18 s (972 k-points) on 16 vCPUs (AMD EPYC).", "r²SCAN single point (12 atoms, 441 k-points): 14 s on 16 vCPUs (AMD EPYC).", "Together these used 11 vCPU-minutes."]}}